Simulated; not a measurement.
{"formula": "MnFe4Ir15", "space_group": "P4/mmm", "property": "relaxed structure and formation energy", "method": {"name": "r²SCAN", "program": "dft", "known_error": "On magnetic metals in our tests, it missed measured formation enthalpies by 0.08 eV per atom and volumes by 2% on average. Its competing phases and elements may have used any of our builds. Put on one zero, their energies agreed within 0.13 meV per atom in nine of ten, but about one magnetic run in fifty ended in another state."}, "notes": ["A learned potential took the relaxation's first steps, and DFT finished it. No distortion of lower symmetry was looked for, except any that an order of spins or orbitals brings, so the crystal may be unstable against one.", "The values with spin–orbit coupling rest on a further run, with no atom moved and the spins started along c. All the others leave it out.", "The hull is built from a list of measured and predicted phases of these elements, in the same method. Most of those were relaxed by a learned potential and then loosely by DFT, which in a few left the potential's cell as it was.", "In our tests the cohesive energies of 22 transition metals missed by 0.4 eV per atom on average, and a compound carries its elements' errors in proportion.", "The states at the Fermi level are averaged over about 0.1 eV.", "A label such as Fe1 counts that element's sites, in the structure's order.", "The formation energy is relative to antiferromagnetic δ-Mn (lower in r²SCAN than its usual form), ferromagnetic bcc Fe and fcc Ir.", "Our list of phases has no other structure of this formula, so none was compared.", "r²SCAN puts the magnetic metals Cr, Fe and Co too low in energy beside many of their compounds, so one that has been made can seem unstable, most of all where that element is among its competing phases. In our tests, the formation energies of CoSb, Co₂P, Zr₂Co, HfCo₂, FeGe, FeSi and Cr₃Si lay about 0.1 to 0.2 eV per atom above measured ones, but those of Pt's alloys with Cr or Fe (CrPt₃, FePt, FePt₃ and Fe₃Pt) lay about as far below.", "r²SCAN can give a metal moments that are too large, or that the real one lacks, and can choose the wrong order."], "structure": {"cell": {"a": 3.807, "c": 19.062}, "sites": [["Mn", "1a", 0, 0, 0], ["Fe", "2g", 0, 0, 0.2003], ["Fe", "2g", 0, 0, 0.4], ["Ir", "1c", 0.5, 0.5, 0], ["Ir", "2e", 0, 0.5, 0.5], ["Ir", "2h", 0.5, 0.5, 0.2004], ["Ir", "2h", 0.5, 0.5, 0.4], ["Ir", "4i", 0, 0.5, 0.1004], ["Ir", "4i", 0, 0.5, 0.3001]], "relaxed_in": "r²SCAN", "before_relaxation": {"source": "a calculated one from the Alexandria database", "space_group": "P4/mmm", "cell": {"a": 3.832, "c": 19.103}, "sites": [["Mn", "1a", 0, 0, 0], ["Fe", "2g", 0, 0, 0.1994], ["Fe", "2g", 0, 0, 0.3998], ["Ir", "1c", 0.5, 0.5, 0], ["Ir", "2e", 0, 0.5, 0.5], ["Ir", "2h", 0.5, 0.5, 0.1997], ["Ir", "2h", 0.5, 0.5, 0.3998], ["Ir", "4i", 0, 0.5, 0.0995], ["Ir", "4i", 0, 0.5, 0.2996]]}}, "values": {"formation_energy_eV_per_atom": -0.117, "energy_above_hull_meV_per_atom": 26, "cohesive_energy_eV_per_atom": 6.55, "band_gap_eV": 0.0, "states_at_fermi_level_per_eV_per_atom": 0.78, "unenhanced_sommerfeld_coefficient_mJ_per_K2_per_mol_of_atoms": 1.85, "density_g_per_cm3": 19.01, "volume_Å3_per_atom": 13.81, "magnetic_order": "antiferromagnetic", "kind_of_order_is_decided_in_this_method": true, "net_moment_μB_per_formula_unit": 0.0, "formation_energy_with_spin_orbit_eV_per_atom": -0.125, "band_gap_with_spin_orbit_eV": 0.0, "states_at_fermi_level_with_spin_orbit_per_eV_per_atom": 0.84, "dimensions_of_bonding": 3, "is_polar": false, "nearest_neighbours_Å": {"Fe–Ir": 2.69, "Ir–Ir": 2.69, "Mn–Ir": 2.69}, "neighbours": {"Mn": "12 Ir (4 at 2.69 and 8 at 2.70 Å) [cuboctahedron]", "Fe1 and Fe2": "12 Ir at 2.69 Å [cuboctahedron]", "Ir1": "4 Mn at 2.69 Å and 8 Ir at 2.70 Å [cuboctahedron]", "Ir2, Ir3, Ir4 and Ir6": "8 Ir at 2.69 Å and 4 Fe at 2.69 Å [cuboctahedron]", "Ir5": "8 Ir (6 at 2.69 and 2 at 2.70 Å), 2 Fe at 2.69 Å and 2 Mn at 2.70 Å [cuboctahedron]"}, "shortest_distances_of_other_pairs_Å": {"Mn–Mn": 3.81, "Fe–Fe": 3.81, "Mn–Fe": 3.82}, "lowest_mixture_of_other_formulas": [{"formula": "MnIr7", "space_group": "Fm-3m", "share_of_atoms": 0.4, "formation_energy_eV_per_atom": -0.144, "structure_is_from": "Alexandria"}, {"formula": "FeIr", "space_group": "Pm-3m", "share_of_atoms": 0.333, "formation_energy_eV_per_atom": -0.2, "structure_is_by_analogy": true}, {"formula": "FeIr7", "space_group": "Fm-3m", "share_of_atoms": 0.267, "formation_energy_eV_per_atom": -0.071, "structure_is_from": "Alexandria"}], "energy_above_that_mixture_meV_per_atom": 26}, "run_times": {"relaxation_and_ground_state": ["The learned potential PET-OMat, first guess at the structure, which DFT may not use (20 atoms): 7 s on 4 vCPUs (AMD EPYC).", "r²SCAN single point, 10 runs (20 atoms, spin-polarised): from 42 s (36 k-points) to 1.7 min (128 k-points, light settings) on 4 vCPUs (Intel Xeon), summing to 12 min.", "r²SCAN single point, 27 runs (spin-polarised): from 7 s (20 atoms, 162 k-points, light settings) to 3.0 min (40 atoms, 392 k-points) on 16 vCPUs, summing to 20 min.", "r²SCAN relaxation, 3 runs (spin-polarised): from 12 s (20 atoms, 144 k-points, 5 steps) to 2.8 min (40 atoms, 98 k-points, 5 steps) on 16 vCPUs, summing to 3.8 min.", "r²SCAN single point with band energies (40 atoms, 392 k-points, bands at 118 k-points, spin-polarised): 6.8 min on 16 vCPUs (Intel Xeon).", "r²SCAN single point with density of states (40 atoms, 32 k-points, 256-point k-mesh for the density of states, spin-polarised): 1.8 min on 16 vCPUs (Intel Xeon).", "r²SCAN+SOC single point with density of states (40 atoms, 32 k-points, 256-point k-mesh for the density of states): 7.6 min on 16 vCPUs (Intel Xeon).", "Together these used 11 vCPU-hours."]}}